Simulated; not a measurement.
{"formula": "SrNi2Ga2", "space_group": "Fddd", "property": "orbital make-up of the electronic states", "method": {"name": "r²SCAN, with Löwdin's projections of the states", "program": "our DFT code", "known_error": "In our tests on 61 crystals, our DFT code and VASP agreed within 0.05 eV on a centre and 1 point on a share nine times in ten, but another choice of orbitals often changes a share by 10 to 60% of itself, and typically moves a centre by 0.1 eV, or by 0.3 for an early metal's d and 0.7 for a metal's p."}, "notes": ["Our DFT code projects the states on free atoms' orbitals, made orthogonal by Löwdin's method, and our own script averages over energy, so counts and shares are approximate.", "A shell's centre is the mean energy of the middle 80% of its filled states, over all its element's atoms, and its marks are the means around their 10% and 90% points. Its count includes its share of the bonds, so a formally empty shell has one too.", "Energies are from the Fermi level, and states are counted down to −12 eV, or −17 for Ga 4s and Ga 4p. A shell may have gaps between its marks, so its centre is a mean and needn't be a level. Weight in a distant band can pull a mark far out, and the centre too.", "Densities of states are of both spins, and are converged to about 5%, except beside narrow peaks and in dips. Those at the Fermi level are averaged over about 0.1 eV, so beside a steep edge they take in its tail.", "The rest of the states lies in shells that aren't named, such as most elements' outer s, or in no orbital, as between the atoms. Most metals' empty p shells aren't projected on, so their neighbours' counts and shares take in part of that weight.", "The empty d shell of Sr is projected on for the shares, and not for the counts.", "The d shell of Sr is wide enough to take in part of the neighbours' states, so its weight at the Fermi level can be too high."], "values": {"filled_shells": {"Ni 3d": {"electrons_per_atom": 8.9, "centre_eV": -1.88, "lower_mark_eV": -2.9, "upper_mark_eV": -1.1}, "Ga 4s": {"electrons_per_atom": 1.4, "centre_eV": -6.49, "lower_mark_eV": -8.3, "upper_mark_eV": -2.5}, "Ga 4p": {"electrons_per_atom": 2.5, "centre_eV": -2.55, "lower_mark_eV": -5.5, "upper_mark_eV": -0.5}}, "states_at_the_fermi_level_per_eV_per_atom": 0.52, "mean_states_per_eV_per_atom_in_ranges_from_the_fermi_level": {"−1.5 to 0 eV": 0.83, "−0.3 to 0 eV": 0.62, "0 to 0.3 eV": 0.48, "0 to 1.5 eV": 0.53}, "shares_at_the_fermi_level_percent": {"Ni 3d": 40, "Ga 4p": 36, "Sr 4d": 13, "Ga 4s": 4, "the rest": 8}, "states_at_the_fermi_level_per_eV_per_atom_of_its_element": {"Sr 4d": 0.35, "Ni 3d": 0.52, "Ga 4s": 0.047, "Ga 4p": 0.47}}, "structure": {"origin_choice": 2, "cell": {"a": 5.791, "b": 10.379, "c": 12.413}, "sites": [["Sr", "8a", 0.125, 0.125, 0.125], ["Ni", "16g", 0.125, 0.125, 0.5139], ["Ga", "16f", 0.125, 0.4405, 0.125]], "relaxed_in": "r²SCAN", "starting_structure": "a calculated one from the Alexandria database"}, "ground_state": {"method": "r²SCAN", "program": "our DFT code", "energy_above_hull_meV_per_atom": 30, "magnetic_order": "none"}, "notes_on_the_results": {"notes": ["Within 1.5 eV of the Fermi level the density of states, per eV and atom and averaged over about 0.1 eV, is highest (3.20) at the lower end of that range. Within 1.5 eV of the Fermi level it is lowest (0.091) at −0.70 eV."]}, "run_times": {"this_property": ["Our DFT code, r²SCAN single point with density of states, 2 runs (10 atoms, 8×8×8 k-mesh, 14×14×14 k-mesh for the density of states): 40 s each on 16 vCPUs (AMD EPYC).", "Of these, the runs added for the analysis of the shells (methods run: r²SCAN) used 11 vCPU-minutes.", "Of these, the runs added for the analysis of the Fermi level (methods run: r²SCAN) used 11 vCPU-minutes.", "A calculation may also rest on runs that weren't added for it."]}}